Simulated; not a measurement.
{"formula": "TaCoB", "space_group": "P2_1/m", "property": "magnetic ground state among collinear orders", "method": {"name": "r²SCAN", "program": "dft", "known_error": "On metals of V to Ni other than oxides and halides in our tests, it told rightly whether a magnet has a net moment or is an antiferromagnet in 82 of 96, made strong magnets' net moments 14% too large on average, and gave moments to 13 of 22 that have no magnetic order. Its competing phases and elements may have used any of our builds. Put on one zero, their energies agreed within 0.13 meV per atom in nine of ten, but about one magnetic run in fifty ended in another state."}, "notes": ["The moments are spins alone, and a site's is that within a sphere whose radius is about 0.4 of its atom's shortest bond.", "A label such as Co1 counts that element's sites, in the structure's order.", "The values with spin–orbit coupling rest on a further run, with no atom moved and the spins started along c. All the others leave it out.", "r²SCAN puts the magnetic metals Cr, Fe and Co too low in energy beside many of their compounds, so one that has been made can seem unstable, most of all where that element is among its competing phases.", "Plain r²SCAN's moments in the antiferromagnetic metals that we tested were about right where the measured ones are large, but 1 to 2 μB too high where those are about 2 μB or less. Plain r²SCAN also gives moments, small or large, to many metals that have no magnetic order."], "caution": "Some of these results are doubtful; see the notes after them.", "values": {"magnetic_order": "antiferromagnetic", "kind_of_order_is_decided_in_this_method": true, "net_moment_μB_per_formula_unit": 0.0, "site_moments_μB": {"Co1": [0.62, -0.62], "Co2": [0.59, -0.59], "Co3": [1.03, -1.03]}, "with_spin_orbit": {"sizes_of_spin_moments_μB": {"Co": {"from": 0.57, "to": 1.03}}}, "without_it_on_the_same_k_points": {"sizes_of_spin_moments_μB": {"Co": {"from": 0.59, "to": 1.03}}}, "list_of_orders": [{"order": "the ground state's order (spins opposed in half of the Co1–Co1 pairs at 2.45 Å, none of the Co1–Co2 pairs at 3.83 Å, none of the Co1–Co3 pairs at 3.93 Å, all of the Co1–Co2 pairs at 6.46 Å and half of the Co3–Co3 pairs at 6.53 Å)", "energy_meV_per_magnetic_atom": -15.0}, {"order": "spins opposed in half of the Co1–Co1 pairs at 2.45 Å, none of the Co1–Co2 pairs at 3.83 Å, none of the Co1–Co3 pairs at 3.93 Å, none of the Co1–Co2 pairs at 6.46 Å and half of the Co3–Co3 pairs at 6.53 Å", "energy_meV_per_magnetic_atom": -14.6}, {"order": "spins opposed in half of the Co1–Co1 pairs at 2.45 Å, none of the Co1–Co2 pairs at 3.83 Å, all of the Co1–Co3 pairs at 3.93 Å, none of the Co1–Co2 pairs at 6.46 Å and half of the Co3–Co3 pairs at 6.53 Å (0.3 to 0.9 μB on Co)", "energy_meV_per_magnetic_atom": -5.5}, {"order": "spins opposed in none of the Co1–Co1 pairs at 2.45 Å, all of the Co1–Co2 pairs at 3.83 Å, none of the Co1–Co3 pairs at 3.93 Å, all of the Co1–Co2 pairs at 6.46 Å and none of the Co3–Co3 pairs at 6.53 Å (0.3 to 0.7 μB on Co)", "energy_meV_per_magnetic_atom": 0}]}, "structure": {"cell": {"a": 5.916, "b": 3.231, "c": 10.175, "beta": 90.61}, "sites": [["Ta", "2e", 0.0317, 0.25, 0.2102], ["Ta", "2e", 0.5332, 0.25, 0.1197], ["Ta", "2e", 0.6551, 0.25, 0.4184], ["Co", "2e", 0.0006, 0.25, 0.5906], ["Co", "2e", 0.1452, 0.25, 0.9602], ["Co", "2e", 0.6396, 0.25, 0.701], ["B", "2e", 0.2357, 0.25, 0.4195], ["B", "2e", 0.2624, 0.25, 0.7509], ["B", "2e", 0.762, 0.25, 0.9199]], "relaxed_in": "r²SCAN", "starting_structure": "a calculated one from the Alexandria database"}, "ground_state": {"method": "r²SCAN", "program": "dft", "energy_above_hull_meV_per_atom": 20}, "notes_on_the_results": {"notes": ["By their coarse meshes of k-points, the list's energies can be several meV off.", "The crystal lies 20 meV per atom above another structure of this formula, one built by analogy with a form of TaFeB, in space group P-62m.", "Another structure of this formula, one from the Materials Project in space group Pmmn, lies 11 meV per atom below the crystal.", "Spins are parallel out to 2.42 Å, and opposed in half of the Co1–Co1 pairs at 2.45 Å and in half of the Co2–Co2 pairs at 2.50 Å.", "This is the lowest state found from 44 collinear starts. The list's distances and energies, per Co, are from rougher runs with fewer k-points, on the structure relaxed from parallel spins. With the two compared states relaxed and with the full k-points, this state lies 17.0 meV per Co below the state that parallel spins led to. Some spins of a parallel start turned over by themselves, so there is no relaxed parallel state to compare with. One of the rougher runs did end with its spins parallel on Co3 with Co2 opposed (0.3 to 1.1 μB on Co), at −0.5 on the list's scale. The list leaves out further states, from −4.8 up."]}}